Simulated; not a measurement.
{"formula": "Sc2Pt3In2", "space_group": "C2/m", "property": "Bader charges", "method": {"name": "r²SCAN, with Bader's analysis of the density", "program": "our DFT code", "known_error": "In our tests on over 100 crystals, our DFT code's and VASP's mean charges of an element differed by 0.01 e in the median, and by about 0.3 e at most, in perchlorates, where our DFT code's match a calculation with all the electrons."}, "notes": ["Sites are numbered by element in the order of the structure's list, and are given only where an element's atoms differ by 0.05 e or more.", "A Bader charge is not an oxidation state: in a salt it's usually smaller, and in an alloy it also counts how the atoms share the space.", "Our own script averages the atoms' charges, and gives any maximum of the density on a bond between two like atoms of a non-metal or metalloid to those atoms.", "Electrons between the atoms, as in an electride, count as an atom's unless the density has a maximum there.", "The values leave out spin–orbit coupling."], "values": {"mean_charges_e": {"Sc": 1.66, "Pt": -1.51, "In": 0.61}, "charges_of_unlike_sites_e": {"Pt1": -1.12, "Pt2": -1.71}, "mean_basin_volumes_Å3": {"Sc": 11.2, "Pt": 26.8, "In": 17.7}}, "structure": {"cell": {"a": 7.854, "b": 4.592, "c": 8.011, "beta": 107.18}, "sites": [["Sc", "4i", 0.1295, 0, 0.375], ["Pt", "2a", 0, 0, 0], ["Pt", "4i", 0.2318, 0, 0.7279], ["In", "4i", 0.3845, 0, 0.1381]], "relaxed_in": "r²SCAN", "starting_structure": "a calculated one from the Alexandria database"}, "ground_state": {"method": "r²SCAN", "program": "our DFT code", "energy_above_hull_meV_per_atom": 95, "magnetic_order": "none"}, "run_times": {"this_property": ["Our DFT code, r²SCAN single point with Bader charges (7 atoms, 720 k-points): 15 s on 16 vCPUs (AMD EPYC)."]}}